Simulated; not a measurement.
{"formula": "K5AuO2Br2", "space_group": "Pbam", "property": "electric field gradients and quadrupole couplings", "method": {"name": "r²SCAN+rVV10", "program": "dft", "known_error": "These runs use's own PAW data, which differ from the ground state's."}, "notes": ["The gradients are for atoms at rest. Vzz is the tensor's principal value of largest size. A coupling is the size of eQVzz/h, for the isotope's tabulated quadrupole moment Q (Stone, IAEA, INDC(NDS)-0833, 2021). A site's number counts its element's sites in the structure's order.", "Spin–orbit coupling is left out, which can move the gradients at and beside Au. In our tests it moved some heavy elements' by next to nothing, and Bi's in Bi₂Se₃ by over half.", "The remaining notes are on the crystal's structure and ground state.", "In our tests on compounds of Rh, Ir, Pd, Pt or Au with oxygen or a halogen, the gap in r²SCAN+rVV10 was typically 30 to 50% narrower than HSE06's, which may itself be too wide."], "structure": {"cell": {"a": 7.007, "b": 13.632, "c": 5.312}, "sites": [["K", "2a", 0, 0, 0], ["K", "4g", 0.1063, 0.2653, 0], ["K", "4h", 0.1784, 0.604, 0.5], ["Au", "2c", 0, 0.5, 0], ["O", "4g", 0.1863, 0.6123, 0], ["Br", "4h", 0.146, 0.8528, 0.5]], "relaxed_in": "r²SCAN+rVV10", "starting_structure": "a guess, made by putting other elements into another crystal's structure, and relaxing or resizing it with learned potentials"}, "values": {"sites": {"K1": {"Vzz_1e21_V_per_m2": -5.92, "asymmetry": 0.08, "isotope": "39K", "quadrupole_coupling_size_MHz": 8.63, "highest_NQR_line_MHz": 4.32}, "K2": {"Vzz_1e21_V_per_m2": -6.22, "asymmetry": 0.19, "isotope": "39K", "quadrupole_coupling_size_MHz": 9.07, "highest_NQR_line_MHz": 4.56}, "K3": {"Vzz_1e21_V_per_m2": -6.2, "asymmetry": 0.1, "isotope": "39K", "quadrupole_coupling_size_MHz": 9.04, "highest_NQR_line_MHz": 4.53}, "Au": {"Vzz_1e21_V_per_m2": -58.3, "asymmetry": 0.08, "Vzz_axis": "towards a neighbouring O", "isotope": "197Au", "quadrupole_coupling_size_MHz": 771, "highest_NQR_line_MHz": 386}, "O": {"Vzz_1e21_V_per_m2": 11.0, "asymmetry": 0.02, "isotope": "17O", "quadrupole_coupling_size_MHz": 6.81, "highest_NQR_line_MHz": 2.04}, "Br": {"Vzz_1e21_V_per_m2": 1.58, "asymmetry": 0.39, "isotope": "79Br", "quadrupole_coupling_size_MHz": 11.8, "highest_NQR_line_MHz": 6.05}}}, "ground_state": {"method": "r²SCAN+rVV10", "program": "dft", "energy_above_hull_meV_per_atom": 0, "magnetic_order": "none"}, "notes_on_the_results": {"notes": ["Among the atoms of Au, Vzz lies along 2 different directions.", "By Löwdin's projections in the DFT code, Au's d orbitals hold 9.53 electrons, and dxy + dx²−y² − (dxz + dyz)/2 − dz² is +0.44, with z along the axis of Vzz. These counts move charge from anions to cations, so they compare only between sites with like neighbours, and to about 0.03 electron. A positive imbalance makes Vzz more positive, but uneven p orbitals, which aren't counted, often outweigh it.", "The gradient at Au is less sure than the known error says. Those of linear gold(I) were 11 to 38% too small, and those of square-planar gold(III) up to 1.9 mm/s off, most of all where the measured one is near zero."]}, "run_times": {"this_property": ["r²SCAN+rVV10 single point with electric field gradients (20 atoms, 80 k-points): 52 s on 4 vCPUs (Intel Xeon).", "r²SCAN+rVV10 single point (20 atoms, 80 k-points): 9 s on 16 vCPUs (AMD EPYC).", "Together these used 5.9 vCPU-minutes."]}}